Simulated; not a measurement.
{"formula": "Sr3Fe2N4", "space_group": "Pnna", "property": "magnetic ground state among collinear orders", "method": {"name": "r²SCAN", "program": "dft", "known_error": "On insulators without a U in our tests, it told rightly whether a magnet has a net moment or is an antiferromagnet in 124 of 135, missed measured ordered moments by 0.4 μB on average, and gave an order to 9 of 22 that really have none. Its competing phases and elements may have used any of our builds. Put on one zero, their energies agreed within 0.13 meV per atom in nine of ten, but about one magnetic run in fifty ended in another state."}, "notes": ["The moments are spins alone, and a site's is that within a sphere whose radius is about 0.4 of its atom's shortest bond.", "A label such as Fe1 counts that element's sites, in the structure's order."], "caution": "Some of these results are doubtful; see the notes after them.", "structure": {"cell": {"a": 5.958, "b": 9.823, "c": 9.573}, "sites": [["Sr", "4c", 0.25, 0, 0.0985], ["Sr", "8e", 0.1145, 0.1553, 0.4182], ["Fe", "4c", 0.25, 0, 0.7692], ["Fe", "4d", 0.6608, 0.25, 0.25], ["N", "8e", 0.0081, 0.0924, 0.6683], ["N", "8e", 0.1354, 0.647, 0.6222]], "relaxed_in": "r²SCAN", "starting_structure": "a calculated one from the Materials Project"}, "values": {"magnetic_order": "antiferromagnetic", "kind_of_order_is_decided_in_this_method": true, "net_moment_μB_per_formula_unit": 0.0, "site_moments_μB": {"Fe1": [2.98, -2.98], "Fe2": [3.1, -3.1]}, "list_of_orders": [{"order": "the ground state's order (spins opposed in all of the Fe1–Fe2 pairs at 2.52 Å and half of the Fe1–Fe1 pairs at 5.33 Å)", "energy_meV_per_magnetic_atom": -556}, {"order": "spins opposed in all of the Fe1–Fe2 pairs at 2.52 Å and all of the Fe1–Fe1 pairs at 5.33 Å", "energy_meV_per_magnetic_atom": -555}, {"order": "spins opposed in all of the Fe1–Fe2 pairs at 2.52 Å and none of the Fe1–Fe1 pairs at 5.33 Å", "energy_meV_per_magnetic_atom": -553}, {"order": "parallel spins (2.1 to 2.6 μB on Fe)", "energy_meV_per_magnetic_atom": 0}]}, "ground_state": {"method": "r²SCAN", "program": "dft", "energy_above_hull_meV_per_atom": 5}, "notes_on_the_results": {"notes": ["By their coarse meshes of k-points, the list's energies can be several meV off.", "Spins are opposed in all of the Fe1–Fe2 pairs at 2.52 Å.", "This is the lowest state found from 54 collinear starts. The list's distances and energies, per Fe, are from rougher runs with fewer k-points, on one structure close to the final one. With the two compared states relaxed and with the full k-points, this state lies 505 meV per Fe below parallel spins. The list leaves out further states, from −149 up. In the list, the state at 0 is a metal.", "Without a U, the gap in r²SCAN of a compound with moments on an open d shell can be several times too narrow."]}}